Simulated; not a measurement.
{"formula": "C3H9F5OSiTe", "space_group": "P2_1/c", "property": "Bader charges", "method": {"name": "r²SCAN+rVV10, with Bader's analysis of the density", "program": "our DFT code", "known_error": "In our tests on over 100 crystals, our DFT code's and VASP's mean charges of an element differed by 0.01 e in the median, and by about 0.3 e at most, in perchlorates, where our DFT code's match a calculation with all the electrons."}, "notes": ["A Bader charge is not an oxidation state: in a salt it's usually smaller, and in an alloy it also counts how the atoms share the space.", "Our own script averages the atoms' charges, and gives any maximum of the density on a bond between two like atoms of a non-metal or metalloid to those atoms.", "The values leave out spin–orbit coupling.", "The remaining notes are on the crystal's structure and ground state.", "In a crystal of molecules, the gap in r²SCAN+rVV10 was typically 35 to 45% narrower than by G₀W₀ in our tests."], "structure": {"cell": {"a": 6.02, "b": 18.742, "c": 8.058, "beta": 107.11}, "sites": [["H", "4e", 0.0038, -0.0126, 0.1594], ["H", "4e", 0.0964, 0.6875, 0.123], ["H", "4e", 0.1306, 0.237, 0.3334], ["H", "4e", 0.1157, 0.7133, 0.3376], ["H", "4e", 0.1555, 0.5283, 0.2138], ["H", "4e", 0.2115, 0.5515, 0.435], ["H", "4e", 0.2025, 0.1413, -0.0337], ["H", "4e", 0.4004, 0.0747, 0.0728], ["H", "4e", 0.4474, 0.1651, 0.1394], ["Si", "4e", 0.1395, 0.1107, 0.2441], ["C", "4e", -0.0035, 0.6948, 0.2149], ["C", "4e", 0.0747, 0.5373, 0.3169], ["C", "4e", 0.3149, 0.124, 0.0925], ["O", "4e", 0.325, 0.0798, 0.4362], ["Te", "4e", 0.4685, 0.6242, 0.8785], ["F", "4e", 0.213, 0.5872, 0.9324], ["F", "4e", 0.2603, 0.6647, 0.6848], ["F", "4e", 0.2979, 0.1678, 0.6919], ["F", "4e", 0.4423, 0.7064, 1.0007], ["F", "4e", 0.4719, 0.5461, 0.7389]], "relaxed_in": "r²SCAN+rVV10", "starting_structure": "a measured one from the Crystallography Open Database"}, "values": {"mean_charges_e": {"H": 0.05, "Si": 3.02, "C": -0.83, "O": -1.36, "Te": 3.8, "F": -0.67}, "mean_basin_volumes_Å3": {"H": 6.9, "Si": 4.2, "C": 14.4, "O": 16.4, "Te": 7.8, "F": 16.5}}, "ground_state": {"method": "r²SCAN+rVV10", "program": "our DFT code", "energy_above_hull_meV_per_atom": 339, "magnetic_order": "none"}, "notes_on_the_results": {"notes": ["The remaining notes are on the crystal's structure and ground state.", "Its volume ends 7% smaller than in the measured structure from which it began. The calculation leaves out thermal and zero-point expansion."]}, "run_times": {"this_property": ["Our DFT code, r²SCAN+rVV10 single point with Bader charges (80 atoms, 60 k-points): 72 s on 16 vCPUs (Intel Xeon)."]}}